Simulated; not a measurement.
{"pair": "Ga–Te", "atomic_numbers": [31, 52], "series": ["Short-range repulsion between Ga and another atom", "Short-range repulsion between Te and another atom"], "about": "The energy of two neutral atoms as they're pushed together, over that of the separate atoms in the same method. It sets how an ion scatters and slows in plasma etching, sputtering and implantation. Each value is that of the lowest electronic state found with the nuclei at rest. A real collision can be too fast to stay in that state, and can eject electrons, and in a solid the neighbours change the last few eV.", "method": "All-electron calculations in PySCF, spin-unrestricted, with scalar relativity (spin-free X2C), Gaussian nuclei, density fitting and no spin–orbit coupling. The basis is Dyall's uncontracted all-electron triple-zeta one, to which we added even-tempered diffuse functions, and d and f functions in its gaps. It has no counterpoise correction. Of the functionals, r²SCAN is the main one, and only ωB97M-V has a term for dispersion.", "search": "At each distance r²SCAN searched the spins and the numbers of filled σ, π, δ and φ orbitals, in the like double-zeta basis, with real orbitals and the symmetry C2v. It moved one electron at a time, tried the neighbouring distances' configurations and orbitals, and tried opposite spins on the two atoms. The other methods ranked up to twelve of its configurations within 2 eV of its lowest, in that basis. Its own lowest few and each of theirs were then run in the triple-zeta basis, where each method gives its lowest. They all start from r²SCAN's orbitals, so they can miss a state that it puts higher or lacks, as where Hartree–Fock would part the two spins further, or slide into another of the same symmetry. No solution's stability was tested, so one may be a saddle point, and too high. For each free atom, up to eight within 2 eV were run in every method. A d-block atom was also run from every high-spin filling of its s and d orbitals, and of their hybrids. Under about 100 eV, Hartree–Fock then made a like search of its own for the pair, and gives the lower of its two results. MP2 and CCSD(T) weren't run on that search's states.", "correlated_methods": "CCSD(T) is unrestricted MP2 in the triple-zeta basis, plus the difference between CCSD(T) and MP2 in the double-zeta one, without its highest empty orbitals. For the pair it's the lowest over the configurations that are lowest in r²SCAN, ωB97M-V or MP2. A run with an amplitude over 0.6 has broken down, and isn't counted, for the pair or for an atom. CCSD(T) also needs the same Hartree–Fock determinant in both bases. So under 100 eV it isn't given where a jump in the difference between their MP2 correlation energies suggests otherwise, as at about 0.2% of points. MP2 and CCSD(T) correlate the outer 29 of the 83 electrons, and are given only at distances where a gap still lies between those and the rest. In MP2 tests of four heavy pairs that freeze shallow shells, that raised the repulsion by up to 4% at 20 to 110 eV, and by up to 16% at a few eV.", "formulas": "ZBL, Kr–C and Molière aren't calculations of this pair. They're the general screened Coulomb formulas that simulators of sputtering and implantation use, with the last two on Firsov's screening length, as in SDTrimSP's manual (Mutzke et al., report IPP 2019-02).", "numerical_checks": "A sample of 89 pairs was searched again, about twice as widely. Atoms with open d shells are the hardest to search, and there is one such atom in 39 of those pairs, and two in 14. Of the sample's 1845 distances, the second search was over 0.05 eV lower at 5 (at worst by 0.08 eV, for Mg–La at 2.2 Å, or 4% of its energy of 2.11 eV), and the first at 4 (at worst by 0.12 eV, for Br–Zr at 2 Å, or 7.1% of its energy of -1.67 eV). At 24 test geometries of 12 pairs, a much finer grid, exact integrals on the same density, and dropping fewer nearly dependent functions each moved r²SCAN's repulsion by at most 0.004 eV, and at most 0.7%.", "lab_check": "This sort of pair hasn't been checked against measurements, which we have only for pairs of noble gases. Pairs of noble gases missed our check against 26 curves of 14 pairs, which were fitted to the scattering of fast beams between 1954 and 1974, and mostly come from one review (Leonas, Sov. Phys. Usp. 15, 266 (1973)). At the middles of those curves, from 0.4 to 78 eV, r²SCAN's closest approach is off by a mean 5.4% (the mark was 5%, the signed mean is +3.7% and the worst 13%), CCSD(T)'s by 5.4% and the ZBL formula's by 9.7%. In its changes between pairs, of a mean 0.61 Å, r²SCAN is off by 21% (the mark was a third), with the right sign in 219 of the 222 over 0.1 Å.", "doubts": ["Some of these results are doubtful; see the notes after them."], "free_atoms_in_r²SCAN": {"Ga": {"spin": 1, "highest_filled_level_eV": -3.18}, "Te": {"spin": 2, "highest_filled_level_eV": -5.5}}, "energies_eV": [{"distance_Å": 0.3, "r²SCAN": 9725.5, "LDA": 9700.1, "PBE0": 9719.6, "ωB97M-V": 9725.3, "Hartree–Fock": 9738.3, "ZBL": 10002.9, "Kr–C": 9562.4, "Molière": 10114.7}, {"distance_Å": 0.35, "r²SCAN": 6551.6, "LDA": 6530.1, "PBE0": 6547.2, "ωB97M-V": 6552.2, "Hartree–Fock": 6564.2, "ZBL": 6710.6, "Kr–C": 6411.9, "Molière": 7090.3}, {"distance_Å": 0.4, "r²SCAN": 4622.0, "LDA": 4604.7, "PBE0": 4619.5, "ωB97M-V": 4623.5, "Hartree–Fock": 4635.6, "ZBL": 4659.0, "Kr–C": 4438.6, "Molière": 5126.5}, {"distance_Å": 0.45, "r²SCAN": 3266.4, "LDA": 3253.7, "PBE0": 3264.2, "ωB97M-V": 3267.9, "Hartree–Fock": 3274.1, "ZBL": 3324.6, "Kr–C": 3152.7, "Molière": 3789.4}, {"distance_Å": 0.5, "r²SCAN": 2334.5, "LDA": 2324.1, "PBE0": 2332.8, "ωB97M-V": 2335.9, "Hartree–Fock": 2340.3, "ZBL": 2426.1, "Kr–C": 2287.5, "Molière": 2846.8}, {"distance_Å": 0.6, "r²SCAN": 1290.8, "LDA": 1283.0, "PBE0": 1290.1, "ωB97M-V": 1292.4, "Hartree–Fock": 1297.2, "ZBL": 1361.2, "Kr–C": 1267.7, "Molière": 1662.9}, {"distance_Å": 0.7, "r²SCAN": 768.4, "LDA": 761.9, "PBE0": 768.2, "ωB97M-V": 770.0, "Hartree–Fock": 776.2, "ZBL": 804.9, "Kr–C": 740.6, "Molière": 1002.5}, {"distance_Å": 0.8, "r²SCAN": 468.0, "LDA": 462.9, "PBE0": 468.1, "ωB97M-V": 469.6, "Hartree–Fock": 474.8, "MP2": 469.3, "CCSD(T)": 470.6, "ZBL": 494.8, "Kr–C": 449.8, "Molière": 617.8}, {"distance_Å": 0.9, "r²SCAN": 284.5, "LDA": 280.5, "PBE0": 284.7, "ωB97M-V": 285.8, "Hartree–Fock": 289.8, "MP2": 284.6, "CCSD(T)": 285.9, "ZBL": 313.6, "Kr–C": 281.2, "Molière": 386.9}, {"distance_Å": 1.0, "r²SCAN": 174.5, "LDA": 171.4, "PBE0": 174.8, "ωB97M-V": 175.6, "Hartree–Fock": 178.5, "MP2": 174.2, "CCSD(T)": 175.2, "ZBL": 203.9, "Kr–C": 179.6, "Molière": 245.3}, {"distance_Å": 1.1, "r²SCAN": 109.1, "LDA": 106.7, "PBE0": 109.5, "ωB97M-V": 110.1, "Hartree–Fock": 112.4, "MP2": 108.7, "CCSD(T)": 109.6, "ZBL": 135.4, "Kr–C": 116.6, "Molière": 157.2}, {"distance_Å": 1.2, "r²SCAN": 69.48, "LDA": 67.41, "PBE0": 69.84, "ωB97M-V": 70.34, "Hartree–Fock": 72.43, "MP2": 68.99, "CCSD(T)": 69.8, "ZBL": 91.74, "Kr–C": 76.61, "Molière": 101.5}, {"distance_Å": 1.3, "r²SCAN": 44.62, "LDA": 42.82, "PBE0": 44.97, "ωB97M-V": 45.37, "Hartree–Fock": 47.38, "MP2": 44.17, "CCSD(T)": 44.92, "ZBL": 63.24, "Kr–C": 50.85, "Molière": 66.04}, {"distance_Å": 1.4, "r²SCAN": 28.5, "LDA": 26.89, "PBE0": 28.82, "ωB97M-V": 29.14, "Hartree–Fock": 31.12, "MP2": 28.09, "CCSD(T)": 28.81, "ZBL": 44.3, "Kr–C": 34.02, "Molière": 43.21}, {"distance_Å": 1.5, "r²SCAN": 17.76, "LDA": 16.32, "PBE0": 18.05, "ωB97M-V": 18.33, "Hartree–Fock": 20.24, "MP2": 17.41, "CCSD(T)": 18.08, "ZBL": 31.5, "Kr–C": 22.9, "Molière": 28.42}, {"distance_Å": 1.6, "r²SCAN": 10.51, "LDA": 9.209, "PBE0": 10.77, "ωB97M-V": 11.01, "Hartree–Fock": 12.84, "MP2": 10.22, "CCSD(T)": 10.82, "ZBL": 22.7, "Kr–C": 15.5, "Molière": 18.78}, {"distance_Å": 1.8, "r²SCAN": 2.282, "LDA": 1.223, "PBE0": 2.491, "ωB97M-V": 2.703, "Hartree–Fock": 4.316, "MP2": 2.114, "CCSD(T)": 2.586, "ZBL": 12.21, "Kr–C": 7.188, "Molière": 8.288}, {"distance_Å": 2.0, "r²SCAN": -1.318, "LDA": -2.208, "PBE0": -1.145, "ωB97M-V": -0.932, "Hartree–Fock": 0.501, "MP2": -1.381, "CCSD(T)": -1.026, "ZBL": 6.832, "Kr–C": 3.379, "Molière": 3.704}, {"distance_Å": 2.2, "r²SCAN": -2.659, "LDA": -3.451, "PBE0": -2.518, "ωB97M-V": -2.3, "Hartree–Fock": -0.969, "MP2": -2.642, "CCSD(T)": -2.386, "ZBL": 3.942, "Kr–C": 1.605, "Molière": 1.672}], "closest_approach": {"about": "The turning point of a head-on collision with that energy in the centre-of-mass frame, by interpolating each method's energies.", "values": [{"energy_eV": 1, "distance_Å": {"r²SCAN": 1.853, "LDA": 1.809, "PBE0": 1.862, "ωB97M-V": 1.872, "Hartree–Fock": 1.96, "MP2": 1.847, "CCSD(T)": 1.867, "ZBL": 2.736, "Kr–C": 2.328, "Molière": 2.33}, "formulas'_errors_in_%_of_r²SCAN's_distance": {"ZBL": 47.6, "Kr–C": 25.6, "Molière": 25.8}, "of_the_methods_but_Hartree–Fock": {"spread_in_%_of_r²SCAN's_distance": 3.4, "against_ZBL": "all stop the atoms closer together"}}, {"energy_eV": 3, "distance_Å": {"r²SCAN": 1.774, "LDA": 1.738, "PBE0": 1.781, "ωB97M-V": 1.789, "Hartree–Fock": 1.851, "MP2": 1.768, "CCSD(T)": 1.785, "ZBL": 2.303, "Kr–C": 2.032, "Molière": 2.053}, "formulas'_errors_in_%_of_r²SCAN's_distance": {"ZBL": 29.8, "Kr–C": 14.5, "Molière": 15.7}, "of_the_methods_but_Hartree–Fock": {"spread_in_%_of_r²SCAN's_distance": 2.9, "against_ZBL": "all stop the atoms closer together"}}, {"energy_eV": 10, "distance_Å": {"r²SCAN": 1.609, "LDA": 1.587, "PBE0": 1.613, "ωB97M-V": 1.617, "Hartree–Fock": 1.651, "MP2": 1.604, "CCSD(T)": 1.614, "ZBL": 1.867, "Kr–C": 1.714, "Molière": 1.754}, "formulas'_errors_in_%_of_r²SCAN's_distance": {"ZBL": 16.1, "Kr–C": 6.5, "Molière": 9.0}, "of_the_methods_but_Hartree–Fock": {"spread_in_%_of_r²SCAN's_distance": 1.9, "against_ZBL": "all stop the atoms closer together"}}, {"energy_eV": 30, "distance_Å": {"r²SCAN": 1.389, "LDA": 1.377, "PBE0": 1.391, "ωB97M-V": 1.394, "Hartree–Fock": 1.409, "MP2": 1.386, "CCSD(T)": 1.391, "ZBL": 1.515, "Kr–C": 1.432, "Molière": 1.487}, "formulas'_errors_in_%_of_r²SCAN's_distance": {"ZBL": 9.1, "Kr–C": 3.1, "Molière": 7.1}, "of_the_methods_but_Hartree–Fock": {"spread_in_%_of_r²SCAN's_distance": 1.2, "against_ZBL": "all stop the atoms closer together"}}, {"energy_eV": 100, "distance_Å": {"r²SCAN": 1.119, "LDA": 1.114, "PBE0": 1.12, "ωB97M-V": 1.121, "Hartree–Fock": 1.126, "MP2": 1.118, "CCSD(T)": 1.12, "ZBL": 1.177, "Kr–C": 1.136, "Molière": 1.203}, "formulas'_errors_in_%_of_r²SCAN's_distance": {"ZBL": 5.2, "Kr–C": 1.5, "Molière": 7.5}, "of_the_methods_but_Hartree–Fock": {"spread_in_%_of_r²SCAN's_distance": 0.7, "against_ZBL": "all stop the atoms closer together"}}, {"energy_eV": 300, "distance_Å": {"r²SCAN": 0.889, "LDA": 0.886, "PBE0": 0.889, "ωB97M-V": 0.89, "Hartree–Fock": 0.893, "MP2": 0.889, "CCSD(T)": 0.89, "ZBL": 0.91, "Kr–C": 0.886, "Molière": 0.956}, "formulas'_errors_in_%_of_r²SCAN's_distance": {"ZBL": 2.3, "Kr–C": -0.4, "Molière": 7.5}, "of_the_methods_but_Hartree–Fock": {"spread_in_%_of_r²SCAN's_distance": 0.4, "against_ZBL": "all stop the atoms closer together"}}, {"energy_eV": 1000, "distance_Å": {"r²SCAN": 0.648, "LDA": 0.647, "PBE0": 0.648, "ωB97M-V": 0.648, "Hartree–Fock": 0.65, "ZBL": 0.658, "Kr–C": 0.643, "Molière": 0.701}, "formulas'_errors_in_%_of_r²SCAN's_distance": {"ZBL": 1.5, "Kr–C": -0.8, "Molière": 8.1}, "of_the_methods_but_Hartree–Fock": {"spread_in_%_of_r²SCAN's_distance": 0.3, "against_ZBL": "all stop the atoms closer together"}}, {"energy_eV": 3000, "distance_Å": {"r²SCAN": 0.4625, "LDA": 0.4619, "PBE0": 0.4624, "ωB97M-V": 0.4625, "Hartree–Fock": 0.4628, "ZBL": 0.466, "Kr–C": 0.4575, "Molière": 0.4907}, "formulas'_errors_in_%_of_r²SCAN's_distance": {"ZBL": 0.8, "Kr–C": -1.1, "Molière": 6.1}, "of_the_methods_but_Hartree–Fock": {"spread_in_%_of_r²SCAN's_distance": 0.1, "against_ZBL": "all stop the atoms closer together"}}]}, "momentum_transfer_cross_section": {"about": "The classical scattering integral of 1 − cos θ over the impact area, at that energy in the centre-of-mass frame, by our own quadrature. A calculated curve counts only where it's positive, so the pair's attraction is left out. The nuclear stopping is the energy that the moving atom loses to one at rest, integrated over the impact area, and so is that area times half its loss in a head-on collision. It's for the elements' mean masses, and leaves out electronic stopping.", "values": [{"energy_eV": 100, "area_Å²": {"r²SCAN": 4.54, "LDA": 4.5, "PBE0": 4.55, "ωB97M-V": 4.56, "Hartree–Fock": 4.61, "MP2": 4.53, "CCSD(T)": 4.55, "ZBL": 5.06, "Kr–C": 4.67, "Molière": 5.17}, "formulas'_errors_in_%_of_r²SCAN's_area": {"ZBL": 11.5, "Kr–C": 2.9, "Molière": 13.8}, "nuclear_stopping": {"Ga on Te": {"energy_in_the_laboratory_eV": 155, "eV_Å²": {"r²SCAN": 321.0, "ZBL": 358.0}}, "Te on Ga": {"energy_in_the_laboratory_eV": 283, "eV_Å²": {"r²SCAN": 588.0, "ZBL": 655.0}}}}, {"energy_eV": 300, "area_Å²": {"r²SCAN": 2.91, "LDA": 2.9, "PBE0": 2.92, "ωB97M-V": 2.92, "Hartree–Fock": 2.94, "MP2": 2.91, "CCSD(T)": 2.92, "ZBL": 3.1, "Kr–C": 2.93, "Molière": 3.36}, "formulas'_errors_in_%_of_r²SCAN's_area": {"ZBL": 6.2, "Kr–C": 0.4, "Molière": 15.3}, "nuclear_stopping": {"Ga on Te": {"energy_in_the_laboratory_eV": 464, "eV_Å²": {"r²SCAN": 618.0, "ZBL": 657.0}}, "Te on Ga": {"energy_in_the_laboratory_eV": 849, "eV_Å²": {"r²SCAN": 1130.0, "ZBL": 1200.0}}}}, {"energy_eV": 1000, "area_Å²": {"r²SCAN": 1.64, "LDA": 1.63, "PBE0": 1.64, "ωB97M-V": 1.64, "Hartree–Fock": 1.65, "ZBL": 1.68, "Kr–C": 1.6, "Molière": 1.9}, "formulas'_errors_in_%_of_r²SCAN's_area": {"ZBL": 2.4, "Kr–C": -2.2, "Molière": 15.7}, "nuclear_stopping": {"Ga on Te": {"energy_in_the_laboratory_eV": 1546, "eV_Å²": {"r²SCAN": 1160.0, "ZBL": 1190.0}}, "Te on Ga": {"energy_in_the_laboratory_eV": 2830, "eV_Å²": {"r²SCAN": 2120.0, "ZBL": 2170.0}}}}, {"energy_eV": 3000, "area_Å²": {"r²SCAN": 0.858, "LDA": 0.855, "PBE0": 0.857, "ωB97M-V": 0.858, "Hartree–Fock": 0.859, "ZBL": 0.878, "Kr–C": 0.845, "Molière": 0.993}, "formulas'_errors_in_%_of_r²SCAN's_area": {"ZBL": 2.4, "Kr–C": -1.5, "Molière": 15.7}, "nuclear_stopping": {"Ga on Te": {"energy_in_the_laboratory_eV": 4639, "eV_Å²": {"r²SCAN": 1820.0, "ZBL": 1860.0}}, "Te on Ga": {"energy_in_the_laboratory_eV": 8490, "eV_Å²": {"r²SCAN": 3330.0, "ZBL": 3410.0}}}}]}, "electronic_states": {"about": "In r²SCAN. The screening is the energy as a share of the bare nuclei's repulsion. The spin is the excess of electrons with one spin over those with the other, or 2S. Where S² is well over S(S + 1), the determinant mixes several spin states, and its spin needn't be the true ground state's. Other methods' spins are given where their lowest configuration's differs. A dipole is positive if the second atom's end is. The next configuration's energy is over the lowest's, and is given only where one that was run lies within 1 eV. It has to differ in its numbers of σ, π, δ or φ electrons, or of doubly filled orbitals.", "values": [{"distance_Å": 0.3, "screening": 0.126, "electrons": "31 σ, 36 π, 12 δ, 4 φ", "spin": 1, "S²": 0.75, "highest_filled_level_eV": -2.44, "dipole_D": -1.46, "starts_tried": 10}, {"distance_Å": 0.35, "screening": 0.0988, "electrons": "31 σ, 36 π, 12 δ, 4 φ", "spin": 1, "S²": 0.75, "highest_filled_level_eV": -2.46, "dipole_D": -0.5, "starts_tried": 25}, {"distance_Å": 0.4, "screening": 0.0796, "electrons": "32 σ, 36 π, 12 δ, 3 φ", "spin": 1, "S²": 0.75, "highest_filled_level_eV": -0.7, "dipole_D": -1.72, "spin_in_other_methods": {"Hartree–Fock": 3}, "starts_tried": 25}, {"distance_Å": 0.45, "screening": 0.0633, "electrons": "33 σ, 36 π, 13 δ, 1 φ", "spin": 3, "S²": 3.76, "highest_filled_level_eV": -2.6, "dipole_D": -1.04, "next_configuration_eV": 0.33, "starts_tried": 33}, {"distance_Å": 0.5, "screening": 0.0503, "electrons": "33 σ, 36 π, 14 δ", "spin": 3, "S²": 3.75, "highest_filled_level_eV": -2.8, "dipole_D": -0.82, "next_configuration_eV": 0.48, "starts_tried": 24}, {"distance_Å": 0.6, "screening": 0.0334, "electrons": "34 σ, 36 π, 13 δ", "spin": 1, "S²": 0.84, "highest_filled_level_eV": -2.52, "dipole_D": -3.52, "next_configuration_eV": 0.46, "starts_tried": 16}, {"distance_Å": 0.7, "screening": 0.0232, "electrons": "35 σ, 36 π, 12 δ", "spin": 1, "S²": 0.76, "highest_filled_level_eV": -2.29, "dipole_D": -0.2, "next_configuration_eV": 0.72, "starts_tried": 15}, {"distance_Å": 0.8, "screening": 0.0161, "electrons": "35 σ, 36 π, 12 δ", "spin": 1, "S²": 0.75, "highest_filled_level_eV": -2.03, "dipole_D": -0.05, "starts_tried": 8}, {"distance_Å": 0.9, "screening": 0.011, "electrons": "35 σ, 36 π, 12 δ", "spin": 1, "S²": 0.75, "highest_filled_level_eV": -2.25, "dipole_D": 0.36, "starts_tried": 8}, {"distance_Å": 1.0, "screening": 0.00752, "electrons": "35 σ, 36 π, 12 δ", "spin": 1, "S²": 0.75, "highest_filled_level_eV": -2.66, "dipole_D": 0.85, "starts_tried": 6}, {"distance_Å": 1.1, "screening": 0.00517, "electrons": "35 σ, 36 π, 12 δ", "spin": 1, "S²": 0.75, "highest_filled_level_eV": -3.14, "dipole_D": 0.96, "starts_tried": 6}, {"distance_Å": 1.2, "screening": 0.00359, "electrons": "35 σ, 36 π, 12 δ", "spin": 1, "S²": 0.75, "highest_filled_level_eV": -3.61, "dipole_D": 0.84, "starts_tried": 6}, {"distance_Å": 1.3, "screening": 0.0025, "electrons": "35 σ, 36 π, 12 δ", "spin": 1, "S²": 0.75, "highest_filled_level_eV": -4.05, "dipole_D": 0.63, "starts_tried": 6}, {"distance_Å": 1.4, "screening": 0.00172, "electrons": "35 σ, 36 π, 12 δ", "spin": 1, "S²": 0.75, "highest_filled_level_eV": -4.45, "dipole_D": 0.38, "starts_tried": 6}, {"distance_Å": 1.5, "screening": 0.00115, "electrons": "35 σ, 36 π, 12 δ", "spin": 1, "S²": 0.75, "highest_filled_level_eV": -4.81, "dipole_D": 0.13, "starts_tried": 6}, {"distance_Å": 1.6, "screening": 0.000724, "electrons": "35 σ, 36 π, 12 δ", "spin": 1, "S²": 0.75, "highest_filled_level_eV": -5.13, "dipole_D": -0.13, "starts_tried": 6}, {"distance_Å": 1.8, "screening": 0.000177, "electrons": "35 σ, 36 π, 12 δ", "spin": 1, "S²": 0.76, "highest_filled_level_eV": -5.65, "dipole_D": -0.68, "starts_tried": 6}, {"distance_Å": 2.0, "screening": -0.000114, "electrons": "35 σ, 36 π, 12 δ", "spin": 1, "S²": 0.76, "highest_filled_level_eV": -6.04, "dipole_D": -1.25, "starts_tried": 6}, {"distance_Å": 2.2, "screening": -0.000252, "electrons": "35 σ, 36 π, 12 δ", "spin": 1, "S²": 0.76, "highest_filled_level_eV": -6.08, "dipole_D": -1.84, "starts_tried": 7}]}, "convergence_with_the_basis": [{"distance_Å": 0.45, "r²SCAN_eV": {"double_zeta": 3308.0, "triple_zeta": 3266.4, "quadruple_zeta": 3256.7}, "triple_over_quadruple_in_%": 0.3}, {"distance_Å": 0.9, "r²SCAN_eV": {"double_zeta": 287.8, "triple_zeta": 284.5, "quadruple_zeta": 283.8}, "triple_over_quadruple_in_%": 0.2}, {"distance_Å": 1.4, "r²SCAN_eV": {"double_zeta": 28.71, "triple_zeta": 28.5, "quadruple_zeta": 28.32}, "triple_over_quadruple_in_%": 0.6}, {"distance_Å": 1.8, "r²SCAN_eV": {"double_zeta": 2.326, "triple_zeta": 2.282, "quadruple_zeta": 2.246}, "triple_over_quadruple_in_%": 1.6}], "against_VASP": {"about": "How close VASP's PAW files can come. These are other runs than those above: r²SCAN without spin and with Fermi smearing of 0.3 eV, for the pair and its atoms, so that both codes treat spin and occupations alike. The values are free energies. VASP had its PBE-made files, a cubic box of 11 Å and the stated cutoff. Its error is against PySCF with all electrons, and includes those of its frozen cores, its overlapping spheres, its cutoff and its box, and that of PySCF's basis. The box's reached 3.5% in tests with Cs, at 3 eV. VASP's error is given as a percentage only where the all-electron repulsion is over 3 eV. A null is a run that didn't converge or finish, as VASP's may not where its spheres overlap far.", "values": [{"distance_Å": 1.0, "all_electrons_eV": 174.7, "VASP_eV": {"Ga and Te at 400 eV": 97.28, "Ga_d and Te at 400 eV": 71.47, "Ga_sv_GW and Te_sv_GW at 900 eV": 170.2}, "error_in_%": {"Ga and Te at 400 eV": -44.3, "Ga_d and Te at 400 eV": -59.1, "Ga_sv_GW and Te_sv_GW at 900 eV": -2.5}}, {"distance_Å": 1.1, "all_electrons_eV": 109.3, "VASP_eV": {"Ga and Te at 400 eV": 74.49, "Ga_d and Te at 400 eV": 52.88, "Ga_sv_GW and Te_sv_GW at 900 eV": 106.0}, "error_in_%": {"Ga and Te at 400 eV": -31.9, "Ga_d and Te at 400 eV": -51.6, "Ga_sv_GW and Te_sv_GW at 900 eV": -3.0}}, {"distance_Å": 1.2, "all_electrons_eV": 69.69, "VASP_eV": {"Ga and Te at 400 eV": 55.7, "Ga_d and Te at 400 eV": 40.69, "Ga_sv_GW and Te_sv_GW at 900 eV": 69.24}, "error_in_%": {"Ga and Te at 400 eV": -20.1, "Ga_d and Te at 400 eV": -41.6, "Ga_sv_GW and Te_sv_GW at 900 eV": -0.7}}, {"distance_Å": 1.3, "all_electrons_eV": 44.86, "VASP_eV": {"Ga and Te at 400 eV": 40.27, "Ga_d and Te at 400 eV": 31.23, "Ga_sv_GW and Te_sv_GW at 900 eV": 45.42}, "error_in_%": {"Ga and Te at 400 eV": -10.2, "Ga_d and Te at 400 eV": -30.4, "Ga_sv_GW and Te_sv_GW at 900 eV": 1.3}}, {"distance_Å": 1.4, "all_electrons_eV": 28.76, "VASP_eV": {"Ga and Te at 400 eV": 27.88, "Ga_d and Te at 400 eV": 23.06, "Ga_sv_GW and Te_sv_GW at 900 eV": 29.14}, "error_in_%": {"Ga and Te at 400 eV": -3.0, "Ga_d and Te at 400 eV": -19.8, "Ga_sv_GW and Te_sv_GW at 900 eV": 1.3}}, {"distance_Å": 1.5, "all_electrons_eV": 18.04, "VASP_eV": {"Ga and Te at 400 eV": 18.27, "Ga_d and Te at 400 eV": 16.02, "Ga_sv_GW and Te_sv_GW at 900 eV": 18.14}, "error_in_%": {"Ga and Te at 400 eV": 1.3, "Ga_d and Te at 400 eV": -11.2, "Ga_sv_GW and Te_sv_GW at 900 eV": 0.6}}, {"distance_Å": 1.6, "all_electrons_eV": 10.8, "VASP_eV": {"Ga and Te at 400 eV": 11.13, "Ga_d and Te at 400 eV": 10.23, "Ga_sv_GW and Te_sv_GW at 900 eV": 10.79}, "error_in_%": {"Ga and Te at 400 eV": 3.1, "Ga_d and Te at 400 eV": -5.2, "Ga_sv_GW and Te_sv_GW at 900 eV": -0.1}}, {"distance_Å": 1.8, "all_electrons_eV": 2.569, "VASP_eV": {"Ga and Te at 400 eV": 2.624, "Ga_d and Te at 400 eV": 2.55, "Ga_sv_GW and Te_sv_GW at 900 eV": 2.537}}, {"distance_Å": 2.0, "all_electrons_eV": -1.066, "VASP_eV": {"Ga and Te at 400 eV": -1.088, "Ga_d and Te at 400 eV": -1.089, "Ga_sv_GW and Te_sv_GW at 900 eV": -1.084}}, {"distance_Å": 2.2, "all_electrons_eV": -2.518, "VASP_eV": {"Ga and Te at 400 eV": -2.529, "Ga_d and Te at 400 eV": -2.525, "Ga_sv_GW and Te_sv_GW at 900 eV": -2.524}}]}, "notes_on_the_results": {"doubts": ["At 0.4 Å the outermost electron's level is bound by under 1 eV, if at all, so the basis may hold it too tightly."]}, "run_times": ["a free atom's levels in PySCF, in r²SCAN and then Hartree–Fock, to choose its frozen core, 2 runs (1 atoms): 3 to 5 s each on 16 vCPUs (AMD EPYC).", "all-electron runs of a free atom in PySCF: a search of its configurations in r²SCAN, and then LDA, PBE0, ωB97M-V, Hartree–Fock, MP2 and CCSD(T), 2 runs (1 atoms): 23 to 67 s each on 16 vCPUs (AMD EPYC).", "all-electron runs of the pair at each distance in PySCF: a search of its configurations in r²SCAN, and then LDA, PBE0, ωB97M-V, Hartree–Fock, MP2 and CCSD(T) (2 atoms): 2,491 s on 32 vCPUs (AMD EPYC).", "a search of the pair's configurations, in all-electron Hartree–Fock in PySCF (2 atoms): 634 s on 16 vCPUs (AMD EPYC).", "all-electron r²SCAN single points without spin in PySCF, of the pair and its atoms (2 atoms): 96 s on 16 vCPUs (AMD EPYC)."]}